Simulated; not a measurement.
{"formula": "Ti3NbC4", "space_group": "Cmmm", "property": "orbital make-up of the electronic states", "method": {"name": "r²SCAN, with Löwdin's projections of the states", "program": "our DFT code", "known_error": "In our tests on 61 crystals, our DFT code and VASP agreed within 0.05 eV on a centre and 1 point on a share nine times in ten, but another choice of orbitals often changes a share by 10 to 60% of itself, and typically moves a centre by 0.1 eV, or by 0.3 for an early metal's d and 0.7 for a metal's p."}, "notes": ["Our DFT code projects the states on free atoms' orbitals, made orthogonal by Löwdin's method, and our own script averages over energy, so counts and shares are approximate.", "A shell's centre is the mean energy of the middle 80% of its filled states, over all its element's atoms, and its marks are the means around their 10% and 90% points. Its count includes its share of the bonds, so a formally empty shell has one too.", "Energies are from the Fermi level, and states are counted down to −17 eV. A shell may have gaps between its marks, so its centre is a mean and needn't be a level. Weight in a distant band can pull a mark far out, and the centre too.", "Densities of states are of both spins, and are converged to about 5%, except beside narrow peaks and in dips. Those at the Fermi level are averaged over about 0.1 eV, so beside a steep edge they take in its tail.", "The rest of the states lies in shells that aren't named, such as most elements' outer s, or in no orbital, as between the atoms. Most metals' empty p shells aren't projected on, so their neighbours' counts and shares take in part of that weight."], "values": {"filled_shells": {"Ti 3d": {"electrons_per_atom": 2.7, "centre_eV": null, "lower_mark_eV": null, "upper_mark_eV": -1.5}, "Nb 4d": {"electrons_per_atom": 3.9, "centre_eV": null, "lower_mark_eV": null, "upper_mark_eV": -2.0}, "C 2p": {"electrons_per_atom": 3.3, "centre_eV": -3.66, "lower_mark_eV": -5.5, "upper_mark_eV": -1.7}}, "states_at_the_fermi_level_per_eV_per_atom": 0.23, "mean_states_per_eV_per_atom_in_ranges_from_the_fermi_level": {"−1.5 to 0 eV": 0.16, "−0.3 to 0 eV": 0.21, "0 to 0.3 eV": 0.29, "0 to 1.5 eV": 0.37}, "shares_at_the_fermi_level_percent": {"Ti 3d": 48, "C 2p": 31, "Nb 4d": 17, "the rest": 3}, "states_at_the_fermi_level_per_eV_per_atom_of_its_element": {"Ti 3d": 0.29, "Nb 4d": 0.31, "C 2p": 0.14}}, "structure": {"cell": {"a": 6.179, "b": 8.729, "c": 3.093}, "sites": [["Ti", "2a", 0, 0, 0], ["Ti", "4f", 0.25, 0.25, 0.5], ["Nb", "2b", 0.5, 0, 0], ["C", "4h", 0.2463, 0, 0.5], ["C", "4i", 0, 0.2484, 0]], "relaxed_in": "r²SCAN", "starting_structure": "a calculated one from the Alexandria database"}, "ground_state": {"method": "r²SCAN", "program": "our DFT code", "energy_above_hull_meV_per_atom": 1, "magnetic_order": "none"}, "notes_on_the_results": {"notes": ["Part of Ti 3d lies far down, among the s bands, which pull its lower mark down to −8.6 eV, and can pull its centre too, which comes out at −3.55 eV, so neither is given as a value.", "Part of Nb 4d lies far down, among the s bands, which pull its lower mark down to −10.7 eV, and can pull its centre too, which comes out at −4.68 eV, so neither is given as a value.", "Within 1.5 eV of the Fermi level the density of states, per eV and atom and averaged over about 0.1 eV, is highest (0.55) at the upper end of that range. Within 1.5 eV of the Fermi level it is lowest (0.11) at −0.90 eV."]}, "run_times": {"this_property": ["Our DFT code, r²SCAN single point with density of states (8 atoms, 539 k-points, 3,549-point k-mesh for the density of states): 11 s on 16 vCPUs (AMD EPYC)."]}}